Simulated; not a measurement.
{"formula": "NaMnVSe3", "space_group": "P2_1/m", "property": "refractive index and optical absorption", "method": {"name": "r²SCAN by independent particles, moved to HSE06's gap, without excitons, local fields, phonons or spin–orbit coupling", "program": "dft", "known_error": "We have no test on magnets, and in our tests on 54 other crystals with direct gaps over 1.2 eV, it missed the refractive index measured below the gap by 3% on average."}, "notes": ["In a magnet one shift for all transitions is crude, and those within an ion's own shell, which colour many such crystals, are missing.", "HSE06 can open a false gap in a magnetic chalcogenide, pnictide or intermetallic compound of V, Cr, Fe, Co or Ni that is really a metal, or make a real gap far too wide: in one of our tests three times the measured one.", "The onsets share the error of HSE06's gap. In our tests on 44 magnetic insulators of 3d metals, HSE06 missed the measured gap, mostly an edge of absorption, by 0.7 eV on average, and was usually too wide.", "The remaining notes are on the crystal's structure and ground state.", "r²SCAN can choose the wrong magnetic order, or give one to a crystal that really has none."], "caution": "The crystal's structure or ground state is in some doubt; see the notes after the results.", "values": {"refractive_index_at_long_wavelengths": 3.13, "electronic_permittivity": 9.81, "refractive_index_at_589_nm": 2.92, "refractive_index_at_589_nm_by_polarisation": {"along a": 2.75, "perpendicular to the ab plane": 2.91, "along b": 3.13}, "birefringence_at_long_wavelengths": 0.703, "birefringence_at_589_nm": 0.384, "abbe_number": null, "onset_of_direct_absorption_at_1_per_μm_eV": 0.72, "onset_above_band_gap_eV": 0.36, "onset_of_direct_absorption_at_10_per_μm_eV": 1.15, "direct_absorption_at_589_nm_per_μm": 14, "efficiency_of_an_ideal_solar_cell_0.5_μm_thick_by_direct_absorption_percent": 6.7}, "structure": {"cell": {"a": 8.018, "b": 3.842, "c": 9.192, "beta": 108.26}, "sites": [["Na", "2e", 0.3085, 0.25, 0.271], ["Mn", "2e", 0.4151, 0.25, 0.8905], ["V", "2e", 0.8513, 0.25, 0.3808], ["Se", "2e", 0.3724, 0.25, 0.618], ["Se", "2e", 0.7384, 0.25, 0.036], ["Se", "2e", 0.953, 0.25, 0.6598]], "relaxed_in": "r²SCAN", "starting_structure": "a calculated one from the Open Quantum Materials Database"}, "ground_state": {"method": "r²SCAN", "program": "dft", "energy_above_hull_meV_per_atom": 36, "magnetic_order": "antiferromagnetic"}, "notes_on_the_results": {"notes": ["Every transition is moved up by 0.09 eV, which makes the least direct gap 0.36 eV, as in HSE06. That is also its band gap.", "The transition across r²SCAN's least direct gap is forbidden or nearly so: its Kane energy 2|p|²/m is under 0.01 eV. The first transition at that point whose mean Kane energy is 1 eV or more lies 2.09 eV higher.", "Direct absorption that is under 1 per μm, but can still matter in a thick piece, begins at the least direct gap of 0.36 eV.", "Some polarisation reaches 1 per μm at 0.67 eV, and at 1.01 eV all of them do, a spread of 0.33 eV. The first polarisation lies at 27° from a and the last at 21° from c, 23° apart.", "Up to 7 eV, the mean ε₂, smoothed by 0.1 eV, has peaks of 6.6 at 1.3 eV, 5.6 at 2.8 eV and 7.2 at 3.6 eV.", "Light of 589 nm lies above the direct gap, so the index there is the real part of a complex one, which we haven't tested and which can change fast with the wavelength. The mean index doesn't rise from 656 nm to 486, where it is 3.03 and 2.85, so it has no Abbe number.", "Sunlight (AM1.5G) offers 67.4 mA/cm² above the band gap of 0.36 eV, of which a film 500 nm thick on a mirror, with no reflection at its front, absorbs 59.2. With only the radiative loss of a perfect absorber with that gap, a film's efficiency would be 6.7%.", "The remaining notes are on the crystal's structure and ground state.", "The crystal's relaxation moved far from the starting structure.", "Calculated moments can open a gap as narrow as this crystal's in one that is really a metal, as r²SCAN's do in TaSe₂, though a real gap may also be wider."]}, "run_times": {"this_property": ["HSE06 single point with band energies, 4 runs (24 atoms, 18 k-points, bands at 7 k-points, spin-polarised): 60 s to 1.7 min each on 32 vCPUs (Intel Xeon), summing to 5.6 min.", "PBEsol+U single point, 6 runs (24 atoms, 6 k-points, spin-polarised): 16 to 63 s each on 4 vCPUs (Intel Xeon), summing to 3.2 min.", "PBEsol+U search for the lowest filling of the orbitals (24 atoms, 6 k-points, spin-polarised, light settings): 3.5 min on 4 vCPUs (Intel Xeon).", "r²SCAN single point with independent-particle optics (24 atoms, 80 k-points, 40-point k-mesh for the optics, 311 bands, k·p interpolation between the k-points, spin-polarised): 69 s on 16 vCPUs (AMD EPYC).", "r²SCAN single point with independent-particle optics (24 atoms, 80 k-points, 1 k-point for the optics, 70 empty bands, spin-polarised): 40 s on 16 vCPUs (AMD EPYC).", "Together these used 3.9 vCPU-hours."]}}